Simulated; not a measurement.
{"formula": "YbIn3", "space_group": "Pm-3m", "property": "vacancy", "of": {"defect": "In vacancy", "charge": 0}, "method": {"name": "r²SCAN supercell, relaxed in a fixed cell", "program": "dft", "known_error": "In 25 pure metals the vacancy's energy was 0.3 eV from the measured one on average and up to 1.1 eV off; no alloy or metallic compound was checked, and of magnetic compounds only two oxides, whose O vacancies were 0.3 and 0.9 eV too high."}, "notes": ["It is in a supercell of 48 atoms that repeats every 11.3 Å.", "In the compound the chemical potential of In is at most its element's, and wherever it is lower, the vacancy costs less by as much.", "The values leave out spin–orbit coupling.", "The remaining notes are on the crystal's structure and ground state.", "r²SCAN binds trivalent Yb too weakly, by about 0.6 eV for each Yb atom beyond its usual error, and divalent YbCl₂ by 0.4, in our tests against measurement. It also puts Yb's filled 4f levels too high, which narrows the gap of a compound of divalent Yb or closes it."], "caution": "The crystal's structure or ground state is in some doubt; see the notes after the results.", "structure": {"cell": {"a": 4.605}, "sites": [["Yb", "1a", 0, 0, 0], ["In", "3c", 0, 0.5, 0.5]], "relaxed_in": "r²SCAN", "starting_structure": "a measured one from the Crystallography Open Database"}, "values": {"formation_energy_with_its_atom_put_in_its_element_eV": 1.15, "the_same_with_no_atom_moved_eV": 1.22, "element_as": "tetragonal In (space group I4/mmm)", "change_of_net_moment_muB": 0.0}, "ground_state": {"method": "r²SCAN", "program": "dft", "energy_above_hull_meV_per_atom": 0, "magnetic_order": "none"}, "notes_on_the_results": {"notes": ["Relaxing moves the nearest atoms: 4 Yb by 0.01 Å inwards on average; 8 In by 0.06 Å inwards on average.", "A learned potential (PET-OMat) gave DFT its first guess, and found no other low minimum by pushing the atoms around this vacancy.", "The remaining notes are on the crystal's structure and ground state.", "Learned potentials relaxed some other structures of this formula and put them higher, and DFT didn't calculate them, so one may still be lower.", "Spin–orbit coupling takes the ground state's density of states at the Fermi level from 0.40 to 0.54 per eV per atom."]}, "run_times": {"this_property": ["The learned potential PET-OMat, relaxations of a supercell with a vacancy (47 atoms, 1 defect position): 32 s on 16 vCPUs (AMD EPYC).", "r²SCAN relaxation in a fixed cell, 2 runs (18 k-points, 3 steps): 8.1 min (48 atoms) and 9.6 min (47 atoms) on 16 vCPUs.", "r²SCAN single point, 4 runs (47 atoms): from 2.4 min (18 k-points) to 30 min (5×5×5 k-mesh) on 16 vCPUs, summing to 48 min.", "r²SCAN single point, 2 runs (4 atoms): 14 s (216 k-points) and 84 s (1,500 k-points) on 4 vCPUs (Intel Xeon).", "Together these used 18 vCPU-hours.", "Its runs, timed or not, include those on the perfect crystal, but not any shared ones behind its element's energy."]}}